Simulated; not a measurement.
{"formula": "K3Y2NpS6", "space_group": "C2/m", "property": "altermagnetism and spin splitting", "method": {"name": "r²SCAN+rVV10", "program": "dft", "known_error": "Its classing of a given order agreed with a second analysis for all 137 antiferromagnets in our tests, so it is as sure as the calculated order and structure."}, "notes": ["These values belong to the calculated collinear order, which may well not be the real one, and another order would have others.", "The values leave out spin–orbit coupling.", "The remaining notes are on the crystal's structure and ground state.", "A partly filled 5f shell has several states in r²SCAN, and a calculation can end in one that is up to 0.1 eV per atom above the lowest, with another gap and another ranking of the magnetic orders.", "The moments on neptunium are the spins alone, without the orbital moment, which opposes the spin and is usually as large or larger. The real moments on neptunium, and their order, may be quite different, or they may vanish.", "r²SCAN puts the filled 5f levels of neptunium too high and the empty ones too low, so the real gap may be much wider than r²SCAN's.", "r²SCAN+rVV10 can choose the wrong magnetic order, or give one to a crystal that really has none."], "values": {"is_altermagnet": false, "largest_spin_moment_within_a_sphere_μB": 3.64}, "structure": {"cell": {"a": 7.049, "b": 12.194, "c": 7.639, "beta": 107.84}, "sites": [["K", "2a", 0, 0, 0], ["K", "4g", 0, 0.3338, 0], ["Y", "4h", 0, 0.1662, 0.5], ["Np", "2d", 0, 0.5, 0.5], ["S", "4i", 0.2289, 0, 0.7059], ["S", "8j", 0.2389, 0.3304, 0.7058]], "relaxed_in": "r²SCAN+rVV10", "starting_structure": "a calculated one from the Alexandria database"}, "ground_state": {"method": "r²SCAN+rVV10", "program": "dft", "energy_above_hull_meV_per_atom": 2, "magnetic_order": "antiferromagnetic"}, "notes_on_the_results": {"notes": ["In the calculated order, spins are opposed in 2/3 of the Np–Np pairs at 7.04 Å and in none at 7.64 Å. The real crystal's pattern can be another.", "It isn't an altermagnet, since a translation takes one spin's atoms to the other's, which makes the two spins' bands the same at every k-point. None of the orders that were searched is one."]}}